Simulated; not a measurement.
{"material": "amorphous Ni₄₁Cu₂₄Al₂₃P₁₂", "nominal_atomic_percent": {"Al": 23.0, "Cu": 24.0, "Ni": 41.0, "P": 12.0}, "how_its_cells_were_made": "The learned potential PET-MAD-S 1.6 cooled 6 melts of about 100 atoms (starting temperature 1500 to 1900 K) at 17 to 21 K/ps, with its pressure corrected to DFT's, to 45% of their starting temperature, and then to 300 K in a few ps. VASP, in r²SCAN at one k-point, without spin, then relaxed each glass's atoms and volume at 0 K. So fast a quench leaves more disorder than a real glass has, and the composition may really crystallise or unmix.", "cells": 6, "density": {"method": "The volume that VASP's r²SCAN gave after the learned potential's quench.", "known_error": "Against 31 measured amorphous metals it was 3% high on average, and its root-mean-square error in a change was 9%.", "g_per_cm3": 6.85}, "resistivity": {"method": "Calculated by the Kubo–Greenwood formula, in r²SCAN without spin, by our plane-wave PAW DFT code, at 500 eV on a shifted 3×3×3 mesh. The formula's delta function is broadened to a half-width of 0.1 eV at 1/e of its height. The cells' conductivities are averaged over the axes and then over the cells. The structure is VASP's relaxed one, with no thermal motion, so the temperature enters only by the Fermi function. Spin–orbit coupling, localisation beyond the cell, and a real sample's impurities, voids and surfaces are left out.", "known_error": "It narrowly missed our bar on 93 measured amorphous metals with under 40% of Mn, Fe and Co. It was about 10% low on average, and the root-mean-square error of the logarithm was 26% (32% among films), against 53% for one constant. By a split made afterwards, the 71 that are based on transition metals give 21% against 28%, with 83% of clearly different pairs in the right order, where our bar is 85%. All ten that measure over 300 µΩ cm came out at 0.4 to 0.7 of that. Only one of the 93 held nitrogen, and none was a boride or phosphide of an early transition metal.", "numerical_tests": "In tests on other cells, a 4×4×4 mesh moved seven resistivities by −2 to +7%. In PBEsol, 200 atoms moved three glasses' by about 1%, and raised a better conductor's by 19%. Our own sum on VASP's matrix elements agreed within 3% in three cells, in r²SCAN and PBEsol.", "cautions": ["Some of these results are doubtful; see the notes after them."], "at_300_k_microohm_cm": 147.0, "its_standard_error_over_the_cells": 7.0, "by_cell_microohm_cm": {"1": 136.0, "2": 145.0, "3": 175.0, "4": 138.0, "5": 162.0, "6": 134.0}, "at_other_broadenings_microohm_cm": {"0.05 eV": 168.0, "0.2 eV": 143.0, "0.4 eV": 147.0}, "notes_on_the_results": {"cautions": ["In cell 5, the program found no broadening at which the conductivity is level at 300 K.", "Among the checked alloys that were calculated at 100 to 200 µΩ cm, one constant did as well as this method (22%), so a small difference from another such alloy may not be real."]}}, "thermal_conductivity": {"method": "The electrons' part is from the same Kubo–Greenwood sums, in r²SCAN without spin, by our plane-wave PAW DFT code. The vibrations' part is by the harmonic theory of Allen and Feldman, in r²SCAN without spin, by our plane-wave PAW DFT code. That relaxed the atoms of cells 1 and 2 again, and found the force constants by perturbation theory, at 500 eV and Γ with the levels smeared by 0.2 eV. They were interpolated to 4×4×4 wavevectors, and the theory's delta function was given a standard deviation of 0.64 to 0.67 meV. The structure is frozen at every temperature. Anharmonicity and the long free paths of sound waves are left out.", "known_error": "It failed our check on 17 totals from laboratories, with a root-mean-square error of the logarithm of 44%, against 42% for a guess from one resistivity for all. Without one paper's three Fe–Sn films, whose values are indirect, those are 27 and 39%. By a split made afterwards, the seven non-magnetic ones, all bulk glasses of Zr or Pd, give 9 and 15%, but are too few to judge by. The electrons' part has the resistivity's error. In five non-magnetic glasses the vibrations' part was 0.4 to 0.8 of what the measured total leaves after the Wiedemann–Franz law. Only room temperature was compared.", "cautions": ["Some of these results are doubtful; see the notes after them."], "total_at_300_k_w_per_m_k": 5.68, "electrons_part_at_300_k_w_per_m_k": 4.98, "their_lorenz_number_v2_per_k2": 2.44e-08, "vibrations_part_at_300_k_w_per_m_k": 0.7, "total_by_temperature_w_per_m_k": {"100 K": 2.17, "150 K": 3.1, "200 K": 3.97, "250 K": 4.83, "300 K": 5.68, "400 K": 7.36, "500 K": 9.01, "600 K": 10.6}, "notes_on_the_results": {"cautions": ["In cell 2, some interpolated modes away from Γ are imaginary, and are left out."]}}, "thermopower": {"method": "The same Kubo–Greenwood sums, in r²SCAN without spin, by our plane-wave PAW DFT code.", "known_error": "It isn't converged in the mesh or the broadening, and halving or doubling that flipped its sign in about a third of 270 alloys. In three papers' nine glasses, eight of them based on Ca or Ga, its sign was right, and its root-mean-square error was 4 µV/K, against 6 for guessing zero. It didn't follow their changes with composition.", "at_300_k_microvolt_per_k": 1.6, "its_standard_error_over_the_cells": 3.0, "at_other_broadenings_microvolt_per_k": {"0.05 eV": 5.9, "0.2 eV": -0.5}}, "density_of_states": {"method": "Our sums over the same levels, in r²SCAN without spin, by our plane-wave PAW DFT code, each broadened by exp(−x²/s²) with s = 0.15 eV, and counting both spins.", "known_error": "It wasn't checked against measurements. A measured Sommerfeld coefficient is larger than the bare one, by the electrons' coupling to vibrations and spins.", "at_the_fermi_level_per_ev_and_atom": 0.36, "bare_sommerfeld_coefficient_mj_per_k2_and_mole_of_atoms": 0.84, "by_depth_below_the_fermi_level_per_ev_and_atom": {"0.5 eV": 0.56, "1 eV": 1.08, "1.5 eV": 1.71, "2 eV": 1.66, "2.5 eV": 1.69, "3 eV": 1.77, "3.5 eV": 1.68, "4 eV": 1.5, "4.5 eV": 0.98, "5 eV": 0.53, "5.5 eV": 0.42, "6 eV": 0.38, "6.5 eV": 0.33, "7 eV": 0.28, "7.5 eV": 0.24, "8 eV": 0.19}}, "thermodynamics": {"method": "Our harmonic sums over the modes of cells 1 and 2, in r²SCAN without spin, by our plane-wave PAW DFT code, at constant volume and with no part for electrons or spins.", "known_error": "They weren't checked against measurements. They leave out anharmonicity, expansion, the glass transition and the configurational entropy.", "heat_capacity_j_per_g_k": {"100 K": 0.261, "150 K": 0.355, "200 K": 0.408, "250 K": 0.439, "300 K": 0.457, "400 K": 0.477, "500 K": 0.487, "600 K": 0.493}, "vibrational_entropy_at_300_k_j_per_k_and_mole_of_atoms": 29.0, "zero_point_energy_mev_per_atom": 39.9}, "run_times": ["r²SCAN ground state and Kubo–Greenwood sums in our DFT code, 6 runs (98 to 102 atoms): 173 to 249 s each on 16 vCPUs (AMD EPYC).", "r²SCAN relaxation, perturbation theory and Allen–Feldman sums in our DFT code, 2 runs (98 to 102 atoms): 581 to 629 s each on 16 vCPUs (AMD EPYC)."]}